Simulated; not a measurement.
{"formula": "PbCrO4", "space_group": "Pnma", "property": "band gap under pressure", "method": {"name": "r²SCAN, from cells of slightly less and more volume with the shape and atoms relaxed, at 0 K", "program": "dft", "known_error": "In our tests of r²SCAN on nine mostly stiff crystals without moments, the gap's dE/d ln V was on average 1.0 eV from the measured one and its dE/dP 7 meV per GPa, though a soft crystal's error per GPa can be many times that."}, "notes": ["The slopes leave out spin–orbit coupling, which can change them.", "The remaining notes are on the crystal's structure and ground state.", "A real form can lie above another if it is made at high pressure or temperature. DFT can also misrank two forms, as r²SCAN puts rutile above anatase, and hcp Co above bcc.", "The gap in r²SCAN is typically 20 to 30% too narrow, by our tests."], "caution": "Some of these results are doubtful; see the notes after them.", "values": {"gap_slope_with_pressure_meV_per_GPa": -17.9, "gap_slope_with_log_volume_eV": 0.41, "least_direct_gap_slope_with_log_volume_eV": 0.44, "hydrostatic_bulk_modulus_GPa": 23.0}, "measured": ["Measured on CrPbO4 (P21/c): bulk modulus 57 GPa (powder, 295 K, X-ray diffraction in a diamond cell).", "Measured on CrPbO4 (P21/c): pressure slope of the gap -46 meV/GPa (by optical absorption, on a natural single crystal)."], "structure": {"cell": {"a": 8.34, "b": 5.705, "c": 7.412}, "sites": [["Pb", "4c", 0.2052, 0.25, 0.1951], ["Cr", "4c", 0.056, 0.25, 0.6766], ["O", "4c", 0.2002, 0.25, 0.5272], ["O", "4c", 0.3815, 0.25, 0.9206], ["O", "8d", 0.0721, 0.0089, 0.7997]], "relaxed_in": "r²SCAN", "starting_structure": "a measured one from the Crystallography Open Database"}, "ground_state": {"method": "r²SCAN", "program": "dft", "energy_above_hull_meV_per_atom": 21, "band_gap_eV": 2.07, "band_gap_with_spin_orbit_eV": 1.98, "magnetic_order": "none"}, "notes_on_the_results": {"notes": ["With 2% less and more volume (steps of 0.02 in ln V), and the shape and atoms relaxed, the pressure changes by +0.49 and −0.42 GPa, which is a bulk modulus of 23.0 GPa. Each 1% of volume changes a by 0.07%, b by 0.32% and c by 0.61%.", "The r²SCAN gap changes by −5 meV when squeezed and by +11 meV when stretched, so dE/d ln V is 0.41 eV and dE/dP is −17.9 meV per GPa. The two sides differ, so that slope is rough.", "The least direct gap changes by −6 meV when squeezed and by +11 meV when stretched, so its dE/d ln V is 0.44 eV and its dE/dP is −19.2 meV per GPa. The two sides differ, so that slope is rough.", "A small strain leads to a lower energy, so the structure may be unstable, and these results are for it with its symmetry kept.", "A slope of under 1 eV in the volume is within the method's error, so even its sign is unsure.", "The remaining notes are on the crystal's structure and ground state.", "The crystal lies 21 meV per atom above another structure of this formula, a measured one (COD 9015975) in space group P2_1/c."]}, "run_times": {"this_property": ["r²SCAN relaxation in a fixed cell, 8 runs (24 atoms, 120 k-points): from 8 s (2 steps) to 38 s (5 steps) on 16 vCPUs, summing to 3.1 min.", "r²SCAN single point with band energies, 3 runs (24 atoms, 24 k-points): from 4 s (bands at 30 k-points) to 11 s (bands at 50 k-points) on 16 vCPUs, summing to 21 s.", "Together these used 55 vCPU-minutes."]}}